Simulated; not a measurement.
{"material": "amorphous Y₀.₈Sc₀.₂O₁.₀₉N₀.₂₇ on GaN", "family": "amorphous insulators on GaN and silicon carbide", "design": {"channel": "GaN", "host": "Y", "guest": "Sc", "share": 0.2, "nitrogen": 0.2}, "what": "one periodic stack of amorphous Y₀.₈Sc₀.₂O₁.₀₉N₀.₂₇ and GaN(0001), with two interfaces", "formula": "Ga120Sc9Y36H18N133O57", "method": "Quenched from the melt with the learned potential PET-MAD, and partly relaxed in r²SCAN with the channel's inner planes held. The barriers use this stack's line-up, HSE06 edges for the channel, and dielectric-dependent PBE0 edges for the vibrating glass. The channel is two mirrored halves, whose backs are capped with hydrogen and face each other across a gap.", "check_against_measurements": {"summary": "Barriers for holes were compared with 18 photoemission values from three groups, mostly of simple oxides on GaN. A change of insulator within one group's values was 0.63 eV off, against 1.03 eV for predicting no change, but among the metal oxides alone it was hardly better than predicting no change. Barriers for electrons failed the same check (1.6 eV off, no better than no change), and oxynitrides, the interface's own dipole and the other properties are unchecked.", "properties": {"barrier for holes": {"bar": "missed, with an error in a change of 0.63 eV, where 0.5 was allowed and predicting no change gives 1.03", "least_change_taken_as_resolved": "0.65 eV"}}, "failed": {"barrier for electrons": "an error in a change of 1.63 eV, against a bar of 0.50 and 1.60 for predicting no change"}}, "known_limit": "Against 12 measured cases on GaN and SiC, ten of this method's conduction edges were within about 0.8 eV, as often high as low. MgO's was about 3 eV too low, and that of an oxide of Al and Ti 1.5 eV too high. So a change in the barrier for electrons between insulators was no better than predicting none.", "caveats": ["By our own rule, a cell is partly crystallised if its cations' strongest Bragg peak is over half a perfect crystal's. Glassy ones have 0.15 to 0.4 of it, and some lie between.", "The hybrid's gaps of these glasses can miss those of real films by about 2 eV either way. Silica's is 9.9 eV against a measured 8.9 (Afanas'ev and Stesmans, 2000), and MgO's barriers on GaN are 2.3 eV for holes and 0.1 for electrons, against a measured 1.2 and 2.8 (Supardan and colleagues, 2019)."], "quench_ps": 13.8, "partly_crystallised": false, "strongest_bragg_peak_of_the_cations": 0.303, "barriers_ev": {"electrons": 1.849, "holes": -1.012}, "r2scan_gap_at_one_k_point_ev": 0.772, "largest_force_left_ev_angstrom": 0.177, "structure_from_learned_potential": {"lattice_angstrom": [[9.567, 5.524, 0.0], [-9.567, 5.524, 0.0], [0.0, 0.0, 48.16]], "sites_fractional": [["Ga", 0.9882, 0.496, 0.5822], ["Ga", 0.1625, 0.8328, 0.5842], ["Ga", 0.023, 0.0085, 0.5842], ["Ga", 0.1561, 0.343, 0.5872], ["Ga", 0.3441, 0.6706, 0.5854], ["Ga", 0.3356, 0.1933, 0.5834], ["Ga", 0.4887, 0.48, 0.583], ["Ga", 0.6669, 0.8316, 0.575], ["Ga", 0.4891, 0.0073, 0.5858], ["Ga", 0.6655, 0.3336, 0.573], ["Ga", 0.8301, 0.6729, 0.5813], ["Ga", 0.8254, 0.1535, 0.5839], ["N", 0.1689, 0.6634, 0.5716], ["N", 0.3262, 0.0085, 0.5713], ["N", 0.1683, 0.1849, 0.5688], ["N", 0.3314, 0.5015, 0.5709], ["N", 0.5019, 0.8427, 0.571], ["N", 0.5024, 0.3323, 0.5643], ["N", 0.6536, 0.6577, 0.5689], ["N", 0.8405, 0.9966, 0.5703], ["N", 0.663, 0.1628, 0.5702], ["N", 0.8298, 0.5055, 0.5677], ["N", 0.9999, 0.834, 0.5685], ["N", 0.9854, 0.3271, 0.57], ["Ga", 0.1675, 0.6665, 0.5298], ["Ga", 0.3318, 0.0018, 0.5299], ["Ga", 0.1673, 0.1698, 0.529], ["Ga", 0.3319, 0.4993, 0.5298], ["Ga", 0.4974, 0.8338, 0.5285], ["Ga", 0.4979, 0.3328, 0.5255], ["Ga", 0.6646, 0.6629, 0.5277], ["Ga", 0.8374, 0.0018, 0.5284], ["Ga", 0.6662, 0.1635, 0.5281], ["Ga", 0.8353, 0.5025, 0.527], ["Ga", 0.0012, 0.8345, 0.5285], ["Ga", 0.9996, 0.3325, 0.5293], ["N", 0.0, 0.5, 0.5154], ["N", 0.1667, 0.8333, 0.5154], ["N", 0.0, 0.0, 0.5154], ["N", 0.1667, 0.3333, 0.5154], ["N", 0.3333, 0.6667, 0.5154], ["N", 0.3333, 0.1667, 0.5154], ["N", 0.5, 0.5, 0.5154], ["N", 0.6667, 0.8333, 0.5154], ["N", 0.5, 0.0, 0.5154], ["N", 0.6667, 0.3333, 0.5154], ["N", 0.8333, 0.6667, 0.5154], ["N", 0.8333, 0.1667, 0.5154], ["Ga", 0.0, 0.5, 0.4747], ["Ga", 0.1667, 0.8333, 0.4747], ["Ga", 0.0, 0.0, 0.4747], ["Ga", 0.1667, 0.3333, 0.4747], ["Ga", 0.3333, 0.6667, 0.4747], ["Ga", 0.3333, 0.1667, 0.4747], ["Ga", 0.5, 0.5, 0.4747], ["Ga", 0.6667, 0.8333, 0.4747], ["Ga", 0.5, 0.0, 0.4747], ["Ga", 0.6667, 0.3333, 0.4747], ["Ga", 0.8333, 0.6667, 0.4747], ["Ga", 0.8333, 0.1667, 0.4747], ["N", 0.1667, 0.6667, 0.4614], ["N", 0.3333, 1.0, 0.4614], ["N", 0.1667, 0.1667, 0.4614], ["N", 0.3333, 0.5, 0.4614], ["N", 0.5, 0.8333, 0.4614], ["N", 0.5, 0.3333, 0.4614], ["N", 0.6667, 0.6667, 0.4614], ["N", 0.8333, 1.0, 0.4614], ["N", 0.6667, 0.1667, 0.4614], ["N", 0.8333, 0.5, 0.4614], ["N", 0.0, 0.8333, 0.4614], ["N", 1.0, 0.3333, 0.4614], ["Ga", 0.1667, 0.6667, 0.4208], ["Ga", 0.3333, 1.0, 0.4208], ["Ga", 0.1667, 0.1667, 0.4208], ["Ga", 0.3333, 0.5, 0.4208], ["Ga", 0.5, 0.8333, 0.4208], ["Ga", 0.5, 0.3333, 0.4208], ["Ga", 0.6667, 0.6667, 0.4208], ["Ga", 0.8333, 1.0, 0.4208], ["Ga", 0.6667, 0.1667, 0.4208], ["Ga", 0.8333, 0.5, 0.4208], ["Ga", 0.0, 0.8333, 0.4208], ["Ga", 1.0, 0.3333, 0.4208], ["N", 0.0, 0.5, 0.4075], ["N", 0.1667, 0.8333, 0.4075], ["N", 0.0, 0.0, 0.4075], ["N", 0.1667, 0.3333, 0.4075], ["N", 0.3333, 0.6667, 0.4075], ["N", 0.3333, 0.1667, 0.4075], ["N", 0.5, 0.5, 0.4075], ["N", 0.6667, 0.8333, 0.4075], ["N", 0.5, 0.0, 0.4075], ["N", 0.6667, 0.3333, 0.4075], ["N", 0.8333, 0.6667, 0.4075], ["N", 0.8333, 0.1667, 0.4075], ["Ga", 0.0, 0.5, 0.3669], ["Ga", 0.1667, 0.8333, 0.3669], ["Ga", 0.0, 0.0, 0.3669], ["Ga", 0.1667, 0.3333, 0.3669], ["Ga", 0.3333, 0.6667, 0.3669], ["Ga", 0.3333, 0.1667, 0.3669], ["Ga", 0.5, 0.5, 0.3669], ["Ga", 0.6667, 0.8333, 0.3669], ["Ga", 0.5, 0.0, 0.3669], ["Ga", 0.6667, 0.3333, 0.3669], ["Ga", 0.8333, 0.6667, 0.3669], ["Ga", 0.8333, 0.1667, 0.3669], ["N", 0.1667, 0.6667, 0.3536], ["N", 0.3333, 1.0, 0.3536], ["N", 0.1667, 0.1667, 0.3536], ["N", 0.3333, 0.5, 0.3536], ["N", 0.5, 0.8333, 0.3536], ["N", 0.5, 0.3333, 0.3536], ["N", 0.6667, 0.6667, 0.3536], ["N", 0.8333, 1.0, 0.3536], ["N", 0.6667, 0.1667, 0.3536], ["N", 0.8333, 0.5, 0.3536], ["N", 0.0, 0.8333, 0.3536], ["N", 1.0, 0.3333, 0.3536], ["H", 0.3333, 1.0, 0.3324], ["H", 0.1667, 0.1667, 0.3324], ["H", 0.3333, 0.5, 0.3324], ["H", 0.5, 0.8333, 0.3324], ["H", 0.6667, 0.6667, 0.3324], ["H", 0.6667, 0.1667, 0.3324], ["H", 0.8333, 0.5, 0.3324], ["H", 0.0, 0.8333, 0.3324], ["H", 1.0, 0.3333, 0.3324], ["Ga", 0.0195, 0.507, 0.0022], ["Ga", 0.1731, 0.8417, 0.999], ["Ga", 0.0047, 0.0086, 0.998], ["Ga", 0.1718, 0.3606, 0.0013], ["Ga", 0.316, 0.6578, 0.0006], ["Ga", 0.3375, 0.1753, 0.0073], ["Ga", 0.5016, 0.5076, 0.9998], ["Ga", 0.6658, 0.8346, 0.9981], ["Ga", 0.5054, 0.0064, 0.9973], ["Ga", 0.6729, 0.3376, 0.001], ["Ga", 0.8412, 0.6744, 0.0002], ["Ga", 0.8388, 0.1697, 0.9995], ["N", 0.1686, 0.6812, 0.0163], ["N", 0.3394, 0.0084, 0.0128], ["N", 0.1708, 0.1819, 0.0112], ["N", 0.3424, 0.5083, 0.0156], ["N", 0.4937, 0.8316, 0.0105], ["N", 0.506, 0.3416, 0.0136], ["N", 0.6714, 0.6707, 0.0129], ["N", 0.8342, 0.0007, 0.0121], ["N", 0.6707, 0.1688, 0.013], ["N", 0.8438, 0.5056, 0.0122], ["N", 0.0073, 0.8442, 0.0125], ["N", 0.9976, 0.3319, 0.0157], ["Ga", 0.1672, 0.6685, 0.0554], ["Ga", 0.3341, 0.9983, 0.0542], ["Ga", 0.1647, 0.1682, 0.0541], ["Ga", 0.3348, 0.5012, 0.0551], ["Ga", 0.499, 0.8326, 0.0526], ["Ga", 0.5027, 0.3365, 0.0549], ["Ga", 0.6674, 0.6678, 0.0535], ["Ga", 0.833, 0.9998, 0.0532], ["Ga", 0.6674, 0.1663, 0.0536], ["Ga", 0.8356, 0.5014, 0.0536], ["Ga", 0.0015, 0.8347, 0.0533], ["Ga", 0.9987, 0.3324, 0.0552], ["N", 0.0, 0.5, 0.0672], ["N", 0.1667, 0.8333, 0.0672], ["N", 0.0, 0.0, 0.0672], ["N", 0.1667, 0.3333, 0.0672], ["N", 0.3333, 0.6667, 0.0672], ["N", 0.3333, 0.1667, 0.0672], ["N", 0.5, 0.5, 0.0672], ["N", 0.6667, 0.8333, 0.0672], ["N", 0.5, 0.0, 0.0672], ["N", 0.6667, 0.3333, 0.0672], ["N", 0.8333, 0.6667, 0.0672], ["N", 0.8333, 0.1667, 0.0672], ["Ga", 0.0, 0.5, 0.1079], ["Ga", 0.1667, 0.8333, 0.1079], ["Ga", 0.0, 0.0, 0.1079], ["Ga", 0.1667, 0.3333, 0.1079], ["Ga", 0.3333, 0.6667, 0.1079], ["Ga", 0.3333, 0.1667, 0.1079], ["Ga", 0.5, 0.5, 0.1079], ["Ga", 0.6667, 0.8333, 0.1079], ["Ga", 0.5, 0.0, 0.1079], ["Ga", 0.6667, 0.3333, 0.1079], ["Ga", 0.8333, 0.6667, 0.1079], ["Ga", 0.8333, 0.1667, 0.1079], ["N", 0.1667, 0.6667, 0.1211], ["N", 0.3333, 1.0, 0.1211], ["N", 0.1667, 0.1667, 0.1211], ["N", 0.3333, 0.5, 0.1211], ["N", 0.5, 0.8333, 0.1211], ["N", 0.5, 0.3333, 0.1211], ["N", 0.6667, 0.6667, 0.1211], ["N", 0.8333, 1.0, 0.1211], ["N", 0.6667, 0.1667, 0.1211], ["N", 0.8333, 0.5, 0.1211], ["N", 0.0, 0.8333, 0.1211], ["N", 1.0, 0.3333, 0.1211], ["Ga", 0.1667, 0.6667, 0.1618], ["Ga", 0.3333, 1.0, 0.1618], ["Ga", 0.1667, 0.1667, 0.1618], ["Ga", 0.3333, 0.5, 0.1618], ["Ga", 0.5, 0.8333, 0.1618], ["Ga", 0.5, 0.3333, 0.1618], ["Ga", 0.6667, 0.6667, 0.1618], ["Ga", 0.8333, 1.0, 0.1618], ["Ga", 0.6667, 0.1667, 0.1618], ["Ga", 0.8333, 0.5, 0.1618], ["Ga", 0.0, 0.8333, 0.1618], ["Ga", 1.0, 0.3333, 0.1618], ["N", 0.0, 0.5, 0.1751], ["N", 0.1667, 0.8333, 0.1751], ["N", 0.0, 0.0, 0.1751], ["N", 0.1667, 0.3333, 0.1751], ["N", 0.3333, 0.6667, 0.1751], ["N", 0.3333, 0.1667, 0.1751], ["N", 0.5, 0.5, 0.1751], ["N", 0.6667, 0.8333, 0.1751], ["N", 0.5, 0.0, 0.1751], ["N", 0.6667, 0.3333, 0.1751], ["N", 0.8333, 0.6667, 0.1751], ["N", 0.8333, 0.1667, 0.1751], ["Ga", 0.0, 0.5, 0.2157], ["Ga", 0.1667, 0.8333, 0.2157], ["Ga", 0.0, 0.0, 0.2157], ["Ga", 0.1667, 0.3333, 0.2157], ["Ga", 0.3333, 0.6667, 0.2157], ["Ga", 0.3333, 0.1667, 0.2157], ["Ga", 0.5, 0.5, 0.2157], ["Ga", 0.6667, 0.8333, 0.2157], ["Ga", 0.5, 0.0, 0.2157], ["Ga", 0.6667, 0.3333, 0.2157], ["Ga", 0.8333, 0.6667, 0.2157], ["Ga", 0.8333, 0.1667, 0.2157], ["N", 0.1667, 0.6667, 0.229], ["N", 0.3333, 1.0, 0.229], ["N", 0.1667, 0.1667, 0.229], ["N", 0.3333, 0.5, 0.229], ["N", 0.5, 0.8333, 0.229], ["N", 0.5, 0.3333, 0.229], ["N", 0.6667, 0.6667, 0.229], ["N", 0.8333, 1.0, 0.229], ["N", 0.6667, 0.1667, 0.229], ["N", 0.8333, 0.5, 0.229], ["N", 0.0, 0.8333, 0.229], ["N", 1.0, 0.3333, 0.229], ["H", 0.3333, 1.0, 0.2502], ["H", 0.1667, 0.1667, 0.2502], ["H", 0.3333, 0.5, 0.2502], ["H", 0.5, 0.8333, 0.2502], ["H", 0.6667, 0.6667, 0.2502], ["H", 0.6667, 0.1667, 0.2502], ["H", 0.8333, 0.5, 0.2502], ["H", 0.0, 0.8333, 0.2502], ["H", 1.0, 0.3333, 0.2502], ["O", 0.2494, 0.2335, 0.7383], ["O", 0.9637, 0.7356, 0.8533], ["O", 0.9156, 0.2199, 0.6799], ["Y", 0.8183, 0.3331, 0.7545], ["Sc", 0.2527, 0.8138, 0.7674], ["Y", 0.5585, 0.9704, 0.868], ["O", 0.0931, 0.585, 0.6796], ["O", 0.9516, 0.9752, 0.675], ["Y", 0.5912, 0.0018, 0.7871], ["O", 0.9345, 0.4864, 0.6196], ["O", 0.3008, 0.0884, 0.9116], ["O", 0.594, 0.8068, 0.7994], ["Sc", 0.6503, 0.6575, 0.699], ["Sc", 0.9709, 0.0351, 0.8595], ["N", 0.7603, 0.1097, 0.7503], ["O", 0.8253, 0.3745, 0.7988], ["O", 0.6461, 0.8259, 0.6828], ["Y", 0.9654, 0.8421, 0.7622], ["Y", 0.4698, 0.2205, 0.8821], ["N", 0.6915, 0.1286, 0.8319], ["O", 0.9528, 0.9984, 0.7319], ["O", 0.5893, 0.1251, 0.8997], ["O", 0.6172, 0.4185, 0.9], ["N", 0.5254, 0.4927, 0.6737], ["Y", 0.0387, 0.1565, 0.6474], ["O", 0.4029, 0.4664, 0.7881], ["O", 0.0341, 0.2373, 0.8547], ["Sc", 0.0473, 0.3707, 0.944], ["Sc", 0.3746, 0.3641, 0.7034], ["Y", 0.133, 0.0463, 0.7041], ["O", 0.1918, 0.9261, 0.6718], ["O", 0.1359, 0.7864, 0.6211], ["O", 0.4306, 0.2424, 0.838], ["Y", 0.8489, 0.8531, 0.9341], ["N", 0.1685, 0.5157, 0.9742], ["O", 0.8736, 0.1987, 0.9614], ["Y", 0.1169, 0.8745, 0.8816], ["Y", 0.1521, 0.6129, 0.6372], ["Y", 0.6232, 0.2423, 0.7009], ["N", 0.2418, 0.2291, 0.6696], ["O", 0.1981, 0.8293, 0.9617], ["O", 0.9968, 0.0027, 0.8999], ["Y", 0.7536, 0.6327, 0.8749], ["Y", 0.9471, 0.6369, 0.7066], ["Sc", 0.7687, 0.8147, 0.8123], ["N", 0.1749, 0.3581, 0.9161], ["O", 0.1851, 0.9451, 0.7833], ["O", 0.8268, 0.6555, 0.6735], ["O", 0.6529, 0.6811, 0.9132], ["Y", 0.3967, 0.1526, 0.7545], ["N", 0.1249, 0.3768, 0.6257], ["O", 0.921, 0.4287, 0.9274], ["Y", 0.7917, 0.0166, 0.7064], ["Y", 0.9769, 0.1498, 0.7645], ["O", 0.8579, 0.4091, 0.7103], ["O", 0.1432, 0.0417, 0.8473], ["Y", 0.3084, 0.015, 0.8227], ["O", 0.7811, 0.851, 0.8539], ["O", 0.7915, 0.6743, 0.7307], ["O", 0.4943, 0.5467, 0.7298], ["O", 0.4956, 0.1437, 0.7934], ["Y", 0.3306, 0.9053, 0.7045], ["Y", 0.7123, 0.217, 0.9375], ["O", 0.7178, 0.4673, 0.8432], ["Y", 0.5763, 0.9217, 0.6474], ["Y", 0.2724, 0.4611, 0.7516], ["Y", 0.3784, 0.6536, 0.8088], ["Y", 0.3159, 0.1051, 0.6438], ["O", 0.6595, 0.3409, 0.9631], ["O", 0.527, 0.0334, 0.9597], ["O", 0.4816, 0.507, 0.9617], ["O", 0.26, 0.6331, 0.7694], ["Y", 0.4869, 0.6835, 0.9336], ["Y", 0.3439, 0.4472, 0.6458], ["Y", 0.9105, 0.5821, 0.8217], ["O", 0.6713, 0.3089, 0.6574], ["O", 0.1839, 0.7529, 0.9065], ["N", 0.4299, 0.349, 0.6155], ["Y", 0.3689, 0.9327, 0.9264], ["N", 0.1057, 0.0352, 0.6199], ["N", 0.1282, 0.8173, 0.7301], ["O", 0.4706, 0.0131, 0.6238], ["O", 0.0391, 0.3599, 0.7417], ["O", 0.7839, 0.1006, 0.6226], ["O", 0.0229, 0.0211, 0.9599], ["O", 0.9167, 0.9742, 0.7925], ["O", 0.0842, 0.2982, 0.7985], ["Y", 0.9842, 0.8293, 0.6456], ["O", 0.3639, 0.853, 0.8063], ["O", 0.4216, 0.955, 0.7476], ["N", 0.6079, 0.3319, 0.7438], ["O", 0.8475, 0.6778, 0.9616], ["O", 0.9174, 0.7259, 0.9088], ["Sc", 0.6354, 0.2787, 0.8217], ["O", 0.5674, 0.0243, 0.6844], ["Y", 0.6753, 0.4976, 0.644], ["Y", 0.2701, 0.322, 0.8246], ["Sc", 0.0493, 0.4022, 0.7016], ["Y", 0.6257, 0.5313, 0.7627], ["O", 0.013, 0.4722, 0.8431], ["Y", 0.6525, 0.5054, 0.9401], ["Y", 0.1597, 0.1574, 0.9262], ["O", 0.4802, 0.8339, 0.9067], ["O", 0.8048, 0.6872, 0.618], ["O", 0.2504, 0.4536, 0.7014], ["O", 0.3891, 0.1276, 0.7062], ["O", 0.3814, 0.6872, 0.6254], ["O", 0.3633, 0.9719, 0.8646], ["Sc", 0.928, 0.289, 0.8253], ["Y", 0.8482, 0.2988, 0.644], ["N", 0.8128, 0.675, 0.7913], ["Y", 0.1489, 0.4517, 0.8746], ["Y", 0.0248, 0.6562, 0.9369], ["N", 0.3215, 0.5115, 0.8461], ["O", 0.6641, 0.8271, 0.9598]]}, "structure_after_r2scan": {"lattice_angstrom": [[9.567, 5.524, 0.0], [-9.567, 5.524, 0.0], [0.0, 0.0, 48.16]], "sites_fractional": [["Ga", 0.9886, 0.4931, 0.5821], ["Ga", 0.1595, 0.8282, 0.5847], ["Ga", 0.0178, 1.0, 0.5839], ["Ga", 0.1566, 0.3391, 0.5885], ["Ga", 0.3451, 0.6705, 0.5853], ["Ga", 0.3398, 0.1955, 0.5844], ["Ga", 0.4885, 0.4805, 0.5837], ["Ga", 0.6673, 0.8311, 0.5751], ["Ga", 0.4892, 0.0037, 0.585], ["Ga", 0.6631, 0.3307, 0.5745], ["Ga", 0.8256, 0.6656, 0.5813], ["Ga", 0.8269, 0.1541, 0.5853], ["N", 0.1686, 0.6616, 0.5713], ["N", 0.3247, 0.0064, 0.5716], ["N", 0.1683, 0.1798, 0.5698], ["N", 0.3305, 0.4996, 0.571], ["N", 0.5021, 0.8409, 0.5701], ["N", 0.5027, 0.3324, 0.5642], ["N", 0.6531, 0.6573, 0.5687], ["N", 0.8396, 0.9963, 0.5701], ["N", 0.6635, 0.1613, 0.5704], ["N", 0.8287, 0.5006, 0.5678], ["N", 0.996, 0.8255, 0.5683], ["N", 0.9875, 0.3252, 0.5702], ["Ga", 0.1675, 0.6663, 0.53], ["Ga", 0.3311, 0.0019, 0.5303], ["Ga", 0.1678, 0.1701, 0.5298], ["Ga", 0.3316, 0.499, 0.5303], ["Ga", 0.4975, 0.8337, 0.5285], ["Ga", 0.4984, 0.3328, 0.5258], ["Ga", 0.6643, 0.6628, 0.528], ["Ga", 0.8373, 0.0021, 0.5287], ["Ga", 0.6666, 0.1638, 0.5287], ["Ga", 0.8347, 0.5017, 0.5275], ["Ga", 0.0006, 0.8332, 0.5287], ["Ga", 0.9998, 0.332, 0.5298], ["N", 0.0, 0.5, 0.5154], ["N", 0.1667, 0.8333, 0.5154], ["N", 0.0, 0.0, 0.5154], ["N", 0.1667, 0.3333, 0.5154], ["N", 0.3333, 0.6667, 0.5154], ["N", 0.3333, 0.1667, 0.5154], ["N", 0.5, 0.5, 0.5154], ["N", 0.6667, 0.8333, 0.5154], ["N", 0.5, 0.0, 0.5154], ["N", 0.6667, 0.3333, 0.5154], ["N", 0.8333, 0.6667, 0.5154], ["N", 0.8333, 0.1667, 0.5154], ["Ga", 0.0, 0.5, 0.4747], ["Ga", 0.1667, 0.8333, 0.4747], ["Ga", 0.0, 0.0, 0.4747], ["Ga", 0.1667, 0.3333, 0.4747], ["Ga", 0.3333, 0.6667, 0.4747], ["Ga", 0.3333, 0.1667, 0.4747], ["Ga", 0.5, 0.5, 0.4747], ["Ga", 0.6667, 0.8333, 0.4747], ["Ga", 0.5, 0.0, 0.4747], ["Ga", 0.6667, 0.3333, 0.4747], ["Ga", 0.8333, 0.6667, 0.4747], ["Ga", 0.8333, 0.1667, 0.4747], ["N", 0.1667, 0.6667, 0.4614], ["N", 0.3333, 1.0, 0.4614], ["N", 0.1667, 0.1667, 0.4614], ["N", 0.3333, 0.5, 0.4614], ["N", 0.5, 0.8333, 0.4614], ["N", 0.5, 0.3333, 0.4614], ["N", 0.6667, 0.6667, 0.4614], ["N", 0.8333, 1.0, 0.4614], ["N", 0.6667, 0.1667, 0.4614], ["N", 0.8333, 0.5, 0.4614], ["N", 0.0, 0.8333, 0.4614], ["N", 1.0, 0.3333, 0.4614], ["Ga", 0.1667, 0.6667, 0.4208], ["Ga", 0.3333, 1.0, 0.4208], ["Ga", 0.1667, 0.1667, 0.4208], ["Ga", 0.3333, 0.5, 0.4208], ["Ga", 0.5, 0.8333, 0.4208], ["Ga", 0.5, 0.3333, 0.4208], ["Ga", 0.6667, 0.6667, 0.4208], ["Ga", 0.8333, 1.0, 0.4208], ["Ga", 0.6667, 0.1667, 0.4208], ["Ga", 0.8333, 0.5, 0.4208], ["Ga", 0.0, 0.8333, 0.4208], ["Ga", 1.0, 0.3333, 0.4208], ["N", 0.0, 0.5, 0.4075], ["N", 0.1667, 0.8333, 0.4075], ["N", 0.0, 0.0, 0.4075], ["N", 0.1667, 0.3333, 0.4075], ["N", 0.3333, 0.6667, 0.4075], ["N", 0.3333, 0.1667, 0.4075], ["N", 0.5, 0.5, 0.4075], ["N", 0.6667, 0.8333, 0.4075], ["N", 0.5, 0.0, 0.4075], ["N", 0.6667, 0.3333, 0.4075], ["N", 0.8333, 0.6667, 0.4075], ["N", 0.8333, 0.1667, 0.4075], ["Ga", 0.0, 0.5, 0.3669], ["Ga", 0.1667, 0.8333, 0.3669], ["Ga", 0.0, 0.0, 0.3669], ["Ga", 0.1667, 0.3333, 0.3669], ["Ga", 0.3333, 0.6667, 0.3669], ["Ga", 0.3333, 0.1667, 0.3669], ["Ga", 0.5, 0.5, 0.3669], ["Ga", 0.6667, 0.8333, 0.3669], ["Ga", 0.5, 0.0, 0.3669], ["Ga", 0.6667, 0.3333, 0.3669], ["Ga", 0.8333, 0.6667, 0.3669], ["Ga", 0.8333, 0.1667, 0.3669], ["N", 0.1667, 0.6667, 0.3536], ["N", 0.3333, 1.0, 0.3536], ["N", 0.1667, 0.1667, 0.3536], ["N", 0.3333, 0.5, 0.3536], ["N", 0.5, 0.8333, 0.3536], ["N", 0.5, 0.3333, 0.3536], ["N", 0.6667, 0.6667, 0.3536], ["N", 0.8333, 1.0, 0.3536], ["N", 0.6667, 0.1667, 0.3536], ["N", 0.8333, 0.5, 0.3536], ["N", 0.0, 0.8333, 0.3536], ["N", 1.0, 0.3333, 0.3536], ["H", 0.3333, 1.0, 0.3324], ["H", 0.1667, 0.1667, 0.3324], ["H", 0.3333, 0.5, 0.3324], ["H", 0.5, 0.8333, 0.3324], ["H", 0.6667, 0.6667, 0.3324], ["H", 0.6667, 0.1667, 0.3324], ["H", 0.8333, 0.5, 0.3324], ["H", 0.0, 0.8333, 0.3324], ["H", 1.0, 0.3333, 0.3324], ["Ga", 0.0184, 0.502, 0.0023], ["Ga", 0.1732, 0.8379, 0.9988], ["Ga", 0.0019, 0.0026, 0.9971], ["Ga", 0.1713, 0.3565, 0.0009], ["Ga", 0.3142, 0.654, 0.9998], ["Ga", 0.3375, 0.1725, 0.0067], ["Ga", 0.501, 0.503, 0.9999], ["Ga", 0.664, 0.8287, 0.9966], ["Ga", 0.5055, 0.004, 0.9965], ["Ga", 0.6736, 0.3329, 0.0017], ["Ga", 0.8408, 0.6701, 0.0002], ["Ga", 0.8359, 0.1653, 0.9991], ["N", 0.168, 0.6767, 0.0162], ["N", 0.3394, 0.0058, 0.0127], ["N", 0.1691, 0.1772, 0.0108], ["N", 0.3414, 0.5053, 0.0154], ["N", 0.4936, 0.8284, 0.01], ["N", 0.506, 0.3381, 0.0139], ["N", 0.671, 0.6671, 0.0128], ["N", 0.8323, 0.996, 0.0116], ["N", 0.6696, 0.164, 0.0135], ["N", 0.8442, 0.5025, 0.0128], ["N", 0.007, 0.8408, 0.0125], ["N", 0.9966, 0.3272, 0.0157], ["Ga", 0.1671, 0.6681, 0.0552], ["Ga", 0.3344, 0.9982, 0.0538], ["Ga", 0.1644, 0.1678, 0.0537], ["Ga", 0.3347, 0.5011, 0.0548], ["Ga", 0.499, 0.8322, 0.052], ["Ga", 0.5023, 0.336, 0.0547], ["Ga", 0.6674, 0.6676, 0.0532], ["Ga", 0.8325, 0.999, 0.0525], ["Ga", 0.6671, 0.1654, 0.0535], ["Ga", 0.8358, 0.5012, 0.0536], ["Ga", 0.0014, 0.8344, 0.053], ["Ga", 0.9984, 0.3319, 0.055], ["N", 0.0, 0.5, 0.0672], ["N", 0.1667, 0.8333, 0.0672], ["N", 0.0, 0.0, 0.0672], ["N", 0.1667, 0.3333, 0.0672], ["N", 0.3333, 0.6667, 0.0672], ["N", 0.3333, 0.1667, 0.0672], ["N", 0.5, 0.5, 0.0672], ["N", 0.6667, 0.8333, 0.0672], ["N", 0.5, 0.0, 0.0672], ["N", 0.6667, 0.3333, 0.0672], ["N", 0.8333, 0.6667, 0.0672], ["N", 0.8333, 0.1667, 0.0672], ["Ga", 0.0, 0.5, 0.1079], ["Ga", 0.1667, 0.8333, 0.1079], ["Ga", 0.0, 0.0, 0.1079], ["Ga", 0.1667, 0.3333, 0.1079], ["Ga", 0.3333, 0.6667, 0.1079], ["Ga", 0.3333, 0.1667, 0.1079], ["Ga", 0.5, 0.5, 0.1079], ["Ga", 0.6667, 0.8333, 0.1079], ["Ga", 0.5, 0.0, 0.1079], ["Ga", 0.6667, 0.3333, 0.1079], ["Ga", 0.8333, 0.6667, 0.1079], ["Ga", 0.8333, 0.1667, 0.1079], ["N", 0.1667, 0.6667, 0.1211], ["N", 0.3333, 1.0, 0.1211], ["N", 0.1667, 0.1667, 0.1211], ["N", 0.3333, 0.5, 0.1211], ["N", 0.5, 0.8333, 0.1211], ["N", 0.5, 0.3333, 0.1211], ["N", 0.6667, 0.6667, 0.1211], ["N", 0.8333, 1.0, 0.1211], ["N", 0.6667, 0.1667, 0.1211], ["N", 0.8333, 0.5, 0.1211], ["N", 0.0, 0.8333, 0.1211], ["N", 1.0, 0.3333, 0.1211], ["Ga", 0.1667, 0.6667, 0.1618], ["Ga", 0.3333, 1.0, 0.1618], ["Ga", 0.1667, 0.1667, 0.1618], ["Ga", 0.3333, 0.5, 0.1618], ["Ga", 0.5, 0.8333, 0.1618], ["Ga", 0.5, 0.3333, 0.1618], ["Ga", 0.6667, 0.6667, 0.1618], ["Ga", 0.8333, 1.0, 0.1618], ["Ga", 0.6667, 0.1667, 0.1618], ["Ga", 0.8333, 0.5, 0.1618], ["Ga", 0.0, 0.8333, 0.1618], ["Ga", 1.0, 0.3333, 0.1618], ["N", 0.0, 0.5, 0.1751], ["N", 0.1667, 0.8333, 0.1751], ["N", 0.0, 0.0, 0.1751], ["N", 0.1667, 0.3333, 0.1751], ["N", 0.3333, 0.6667, 0.1751], ["N", 0.3333, 0.1667, 0.1751], ["N", 0.5, 0.5, 0.1751], ["N", 0.6667, 0.8333, 0.1751], ["N", 0.5, 0.0, 0.1751], ["N", 0.6667, 0.3333, 0.1751], ["N", 0.8333, 0.6667, 0.1751], ["N", 0.8333, 0.1667, 0.1751], ["Ga", 0.0, 0.5, 0.2157], ["Ga", 0.1667, 0.8333, 0.2157], ["Ga", 0.0, 0.0, 0.2157], ["Ga", 0.1667, 0.3333, 0.2157], ["Ga", 0.3333, 0.6667, 0.2157], ["Ga", 0.3333, 0.1667, 0.2157], ["Ga", 0.5, 0.5, 0.2157], ["Ga", 0.6667, 0.8333, 0.2157], ["Ga", 0.5, 0.0, 0.2157], ["Ga", 0.6667, 0.3333, 0.2157], ["Ga", 0.8333, 0.6667, 0.2157], ["Ga", 0.8333, 0.1667, 0.2157], ["N", 0.1667, 0.6667, 0.229], ["N", 0.3333, 1.0, 0.229], ["N", 0.1667, 0.1667, 0.229], ["N", 0.3333, 0.5, 0.229], ["N", 0.5, 0.8333, 0.229], ["N", 0.5, 0.3333, 0.229], ["N", 0.6667, 0.6667, 0.229], ["N", 0.8333, 1.0, 0.229], ["N", 0.6667, 0.1667, 0.229], ["N", 0.8333, 0.5, 0.229], ["N", 0.0, 0.8333, 0.229], ["N", 1.0, 0.3333, 0.229], ["H", 0.3333, 1.0, 0.2502], ["H", 0.1667, 0.1667, 0.2502], ["H", 0.3333, 0.5, 0.2502], ["H", 0.5, 0.8333, 0.2502], ["H", 0.6667, 0.6667, 0.2502], ["H", 0.6667, 0.1667, 0.2502], ["H", 0.8333, 0.5, 0.2502], ["H", 0.0, 0.8333, 0.2502], ["H", 1.0, 0.3333, 0.2502], ["O", 0.2229, 0.1908, 0.7408], ["O", 0.9663, 0.689, 0.854], ["O", 0.909, 0.1798, 0.6814], ["Y", 0.7892, 0.2784, 0.7525], ["Sc", 0.2357, 0.7653, 0.769], ["Y", 0.5505, 0.9392, 0.8674], ["O", 0.0491, 0.5138, 0.6757], ["O", 0.9303, 0.9363, 0.6744], ["Y", 0.5771, 0.9535, 0.7868], ["O", 0.9455, 0.483, 0.6194], ["O", 0.3064, 0.0772, 0.9111], ["O", 0.5818, 0.7629, 0.8005], ["Sc", 0.6345, 0.612, 0.7006], ["Sc", 0.9621, 0.9957, 0.8572], ["N", 0.7466, 0.0602, 0.7513], ["O", 0.8154, 0.3323, 0.7971], ["O", 0.6259, 0.7843, 0.6847], ["Y", 0.9547, 0.7961, 0.7622], ["Y", 0.4756, 0.199, 0.8809], ["N", 0.689, 0.092, 0.8322], ["O", 0.9387, 0.9516, 0.7318], ["O", 0.5853, 0.0963, 0.899], ["O", 0.6314, 0.3796, 0.9042], ["N", 0.5193, 0.4192, 0.68], ["Y", 0.0172, 0.1182, 0.6466], ["O", 0.3935, 0.427, 0.7907], ["O", 0.0281, 0.1984, 0.8524], ["Sc", 0.0447, 0.3556, 0.9441], ["Sc", 0.3625, 0.3249, 0.71], ["Y", 0.1187, 0.0107, 0.7031], ["O", 0.1612, 0.8675, 0.6745], ["O", 0.1486, 0.788, 0.6222], ["O", 0.4256, 0.207, 0.837], ["Y", 0.8443, 0.8328, 0.9324], ["N", 0.1647, 0.509, 0.9739], ["O", 0.8648, 0.1924, 0.9613], ["Y", 0.1136, 0.8452, 0.8809], ["Y", 0.1572, 0.6, 0.6376], ["Y", 0.5891, 0.2319, 0.6972], ["N", 0.2229, 0.1722, 0.6682], ["O", 0.2014, 0.8221, 0.9621], ["O", 0.9914, 0.9761, 0.8983], ["Y", 0.7585, 0.5971, 0.875], ["Y", 0.9269, 0.5894, 0.7065], ["Sc", 0.7581, 0.7715, 0.8122], ["N", 0.166, 0.3324, 0.9169], ["O", 0.1796, 0.9102, 0.783], ["O", 0.8072, 0.6184, 0.6739], ["O", 0.6487, 0.6515, 0.912], ["Y", 0.3769, 0.1065, 0.7562], ["N", 0.1288, 0.3593, 0.6272], ["O", 0.9265, 0.4185, 0.9262], ["Y", 0.7802, 0.9737, 0.7068], ["Y", 0.9651, 0.1033, 0.7642], ["O", 0.8272, 0.3566, 0.7084], ["O", 0.1369, 0.0054, 0.8466], ["Y", 0.3028, 0.9785, 0.8227], ["O", 0.7815, 0.803, 0.8539], ["O", 0.7742, 0.6303, 0.731], ["O", 0.4705, 0.5059, 0.7322], ["O", 0.4909, 0.1016, 0.7933], ["Y", 0.3199, 0.8686, 0.707], ["Y", 0.7117, 0.2188, 0.9345], ["O", 0.712, 0.4226, 0.8447], ["Y", 0.5671, 0.9111, 0.6466], ["Y", 0.2444, 0.4102, 0.7581], ["Y", 0.3688, 0.6142, 0.8122], ["Y", 0.2792, 0.0278, 0.6418], ["O", 0.6673, 0.335, 0.9643], ["O", 0.5281, 0.0322, 0.9592], ["O", 0.4787, 0.4916, 0.9621], ["O", 0.2423, 0.5869, 0.7745], ["Y", 0.4807, 0.6566, 0.9313], ["Y", 0.321, 0.3879, 0.6524], ["Y", 0.9014, 0.5384, 0.8211], ["O", 0.6717, 0.2851, 0.6536], ["O", 0.187, 0.7387, 0.908], ["N", 0.4387, 0.3517, 0.6155], ["Y", 0.3746, 0.9218, 0.9255], ["N", 0.0807, 0.9975, 0.6195], ["N", 0.1084, 0.7485, 0.7329], ["O", 0.4653, 0.0018, 0.6226], ["O", 0.0192, 0.3191, 0.7425], ["O", 0.7945, 0.103, 0.6234], ["O", 0.0156, 0.0055, 0.959], ["O", 0.9088, 0.9348, 0.7938], ["O", 0.0878, 0.2642, 0.796], ["Y", 0.957, 0.7894, 0.6466], ["O", 0.3553, 0.8138, 0.8091], ["O", 0.4051, 0.9071, 0.7492], ["N", 0.581, 0.2933, 0.7432], ["O", 0.8485, 0.667, 0.9619], ["O", 0.9172, 0.7044, 0.9093], ["Sc", 0.6313, 0.2376, 0.8209], ["O", 0.5279, 0.992, 0.6826], ["Y", 0.6537, 0.4607, 0.643], ["Y", 0.2623, 0.28, 0.8259], ["Sc", 0.0381, 0.3581, 0.7027], ["Y", 0.6084, 0.4909, 0.7641], ["O", 0.0054, 0.4303, 0.8411], ["Y", 0.6536, 0.4918, 0.9409], ["Y", 0.154, 0.133, 0.9244], ["O", 0.4791, 0.812, 0.9067], ["O", 0.7869, 0.6584, 0.618], ["O", 0.2373, 0.4059, 0.6979], ["O", 0.3577, 0.081, 0.7097], ["O", 0.3852, 0.6976, 0.6244], ["O", 0.3586, 0.9457, 0.8656], ["Sc", 0.922, 0.2499, 0.8228], ["Y", 0.8689, 0.3062, 0.6487], ["N", 0.8016, 0.6329, 0.7917], ["Y", 0.1333, 0.4075, 0.8739], ["Y", 0.0299, 0.6432, 0.9378], ["N", 0.3136, 0.4677, 0.8485], ["O", 0.6581, 0.8055, 0.9588]]}, "definitions": "The barrier for holes is the channel's valence edge less the insulator's, and that for electrons is the insulator's conduction edge less the channel's. By our own rule, the glass's valence edge passes over one filled level for every 20 anions, which in oxides usually puts it 0.2 to 0.7 eV under the highest, and with nitrogen can put it further. Its conduction edge passes over up to as many empty levels that are spread over fewer than ten atoms.", "run_times": ["r²SCAN and HSE06 on the channel's crystal (4 atoms): 11 s on 16 vCPUs (Intel Xeon).", "melt, quench and vibrations of the glass with PET-MAD, 6 runs (104 atoms): 1,548 to 1,673 s each on 4 vCPUs (AMD EPYC).", "r²SCAN relaxation of the glass in the DFT code, 6 runs (104 atoms): 219 to 1,127 s each on 16 vCPUs (Intel Xeon).", "levels of the glass in the DFT code, once with HSE06 and twice with dielectric-dependent PBE0, 6 runs (104 atoms): 398 to 725 s each on 16 vCPUs (Intel Xeon).", "melt and quench of the insulator on the channel with PET-MAD, 10 runs (283 atoms): 1,204 to 2,532 s each on 16 vCPUs (AMD EPYC).", "r²SCAN relaxation of the stack in the DFT code, 10 runs (373 atoms): 457 to 1,214 s each on 16 vCPUs (Intel Xeon)."]}